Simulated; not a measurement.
{"formula": "WNi6Rh", "space_group": "I4/mmm", "property": "magnetocrystalline anisotropy and orbital moments", "method": {"name": "r²SCAN with spin–orbit coupling, in the projected form, by second variation, summed by tetrahedra, without the spins' canting", "program": "dft", "known_error": "On 20 ferromagnetic metals in our tests, given their measured structures and orders, it had the measured easy direction for 16 and the anisotropy constant within a factor of two for 10, but another order can reverse its sign. r²SCAN has no unique form for spins that can tilt. On 60 random magnets with small cells, in the DFT code but with smearing, older PAW data and coarser k-meshes, the spin–orbit part in its multicollinear form, which we trust less, differed from the projected form's by a median of 21%, and had the other sign for 6."}, "notes": ["With so heavy an element, second variation can be a third off a self-consistent result.", "The anisotropy is for 0 K, and includes the dipolar energy. We haven't tested the orbital moments against measurements.", "An element's sites are numbered as they come in the structure.", "The remaining notes are on the crystal's structure and ground state.", "r²SCAN can give a metal moments that are too large, or that the real one lacks, and can choose the wrong order."], "values": {"anisotropy_constant_MJ_per_m3": -0.42, "anisotropy_energy_meV_per_magnetic_atom": -0.12, "easy_plane_at_right_angles_to": "c", "direction_is_clear_of_the_k_point_error": true, "field_that_turns_it_out_of_the_plane_T": 3.4, "spin_magnetisation_T": 0.31, "orbital_moments_μB": {"spins along c": {"W": 0.021, "Ni1": 0.056, "Ni2": 0.021, "Rh": -0.002}, "spins along [110]": {"W": 0.02, "Ni1": 0.054, "Ni2": 0.021, "Rh": 0.004}}}, "structure": {"cell": {"a": 3.649, "c": 13.884}, "sites": [["W", "2a", 0, 0, 0], ["Ni", "4e", 0, 0, 0.2523], ["Ni", "8g", 0, 0.5, 0.1303], ["Rh", "2b", 0, 0, 0.5]], "relaxed_in": "r²SCAN", "starting_structure": "a calculated one from the Alexandria database"}, "ground_state": {"method": "r²SCAN", "program": "dft", "energy_above_hull_meV_per_atom": 79, "magnetic_order": "ferromagnetic"}, "notes_on_the_results": {"notes": ["Spin–orbit coupling is added to the collinear state by second variation. In r²SCAN the spin moments within atomic spheres are W −0.06, Ni1 0.76, Ni2 0.29, Rh 0.09 μB.", "The spins lie in the plane at right angles to c. Along c they cost 0.120 meV per magnetic atom more, so K = −0.42 MJ/m³, to within about 0.10 from the k-points and how they are summed.", "In meV per magnetic atom, the energy along [110] less that along c is made of −0.054 from spin–orbit coupling in second variation with smearing, −0.060 from removing the smearing and −0.006 from the dipolar fields between the atoms (without a sample's shape). Half the change in each element's spin–orbit energy is W +0.099, Ni −0.096, Rh −0.007. That splits what two elements cause together equally between them, and would add up to the first part if second order were exact. Here the shares add up to −0.004, which is far from it, so they are at best a rough guide to which element causes the anisotropy.", "Orbital moments are means over a site's atoms, projected on orthogonalised (Löwdin) atomic orbitals, in second variation, and positive where parallel to the atom's spin.", "As a magnet it has no easy axis, and so no magnetic hardness.", "The dipolar part is summed over the spin density of the run without spin–orbit coupling. It leaves out each atom's field on itself, taking an atom to be all the points that lie nearest to it.", "In its projected form, r²SCAN sees the spin density only along the direction that is being tested, so a tilt of the spins away from that direction has no exchange field. Symmetry lets the spins cant when they lie along some of these directions. The projected form leaves out the energy of that canting, which can exceed the whole anisotropy, and reverse its sign.", "By the DFT code's own check, second variation's spin–orbit part may be off even in sign, through terms of higher order in the coupling or too coarse a k-mesh.", "The finest k-mesh has 13,824 points. The directions' energies are summed on it by tetrahedra, which have no smearing but converge more slowly with the k-mesh. The density, the spin and orbital moments and the elements' shares have a Gaussian smearing of 0.1 eV. The PAW data and the cutoff, of 528 eV, are the defaults of the DFT code."]}, "run_times": {"this_property": ["r²SCAN single point (8 atoms, 512 k-points, spin-polarised): 20 s on 4 vCPUs (Intel Xeon).", "NumPy and SciPy, dipolar sum over the spin density: 4 s on 4 vCPUs (Intel Xeon).", "r²SCAN single point with force-theorem magnetic anisotropy, continued from the converged state, 3 runs (8 atoms, 512 k-points, spin-polarised): from 64 s to 7.7 min (13,824-point k-mesh for the non-self-consistent bands) on 4 vCPUs (Intel Xeon), summing to 12 min.", "Together these used 49 vCPU-minutes."]}}